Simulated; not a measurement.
{"formula": "Ti2Mn3Ru", "space_group": "P6_3/mmc", "property": "electric field gradients and quadrupole couplings", "method": {"name": "r²SCAN", "program": "dft", "known_error": "In our tests on 74 crystals, none a known magnet or with a U, 83 quadrupole couplings lay typically 10% from the measured ones, but small ones can be far off, and in four salts with nearly degenerate d orbitals Fe's Mössbauer splittings were mostly 1.6 to 3 times too large."}, "notes": ["The gradients are for atoms at rest. Vzz is the tensor's principal value of largest size. A coupling is the size of eQVzz/h, for the isotope's tabulated quadrupole moment Q (Stone, IAEA, INDC(NDS)-0833, 2021).", "The gradients are those of the magnetic state, whose order, uneven filling of the orbitals or slight distortion can give a site a gradient or an asymmetry that the structure's symmetry forbids. Where it makes a site's atoms differ, the largest is given. An NQR line leaves out the hyperfine field of that order, which would split it.", "The remaining notes are on the crystal's structure and ground state.", "A non-collinear magnetic order, of which none was calculated, may be lower.", "r²SCAN can give a metal moments that are too large, or that the real one lacks, and can choose the wrong order."], "caution": "Some of these results are doubtful; see the notes after them.", "structure": {"cell": {"a": 4.899, "c": 8.155}, "sites": [["Ti", "4f", "1/3", "2/3", 0.0682], ["Mn", "6h", 0.8272, 0.6544, 0.25], ["Ru", "2a", 0, 0, 0]], "relaxed_in": "r²SCAN", "starting_structure": "a calculated one from the Alexandria database"}, "values": {"sites": {"Ti": {"Vzz_1e21_V_per_m2": -0.66, "asymmetry": 0.16, "isotope": "49Ti", "quadrupole_coupling_size_MHz": 3.92, "highest_NQR_line_MHz": 0.839}, "Mn": {"Vzz_1e21_V_per_m2": 2.1, "asymmetry": 0.81, "Vzz_axis": "at right angles to c", "isotope": "55Mn", "quadrupole_coupling_size_MHz": 16.7, "highest_NQR_line_MHz": 4.56}, "Ru": {"Vzz_1e21_V_per_m2": -3.13, "asymmetry": 0.17, "isotope": "101Ru", "quadrupole_coupling_size_MHz": 34.8, "highest_NQR_line_MHz": 10.4}}}, "ground_state": {"method": "r²SCAN", "program": "dft", "energy_above_hull_meV_per_atom": 118, "magnetic_order": "antiferromagnetic"}, "notes_on_the_results": {"notes": ["By Löwdin's projections, Mn's d orbitals hold 5.79 electrons, and dxy + dx²−y² − (dxz + dyz)/2 − dz² is 0.00, with z along the axis of Vzz. These counts move charge from anions to cations, so they compare only between sites with like neighbours, and to about 0.03 electron. A positive imbalance makes Vzz more positive, but uneven p orbitals, which aren't counted, often outweigh it.", "At Ti and Ru, a coarser mesh of k-points may change the gradient by up to a quarter, or by 0.04 × 10²¹ V/m² where it is small.", "Where the asymmetry is near 1, Vzz's sign and axis say little.", "The remaining notes are on the crystal's structure and ground state.", "In its magnetic order, a distortion strains the crystal by up to 1.1% and shifts atoms by up to 0.06 Å, which is averaged out in the structure that is given."]}, "run_times": {"this_property": ["r²SCAN single point with electric field gradients, 2 runs (24 atoms, spin-polarised): 1.8 min (576 k-points) and 1.8 min (240 k-points) on 16 vCPUs.", "r²SCAN single point (24 atoms, 240 k-points, spin-polarised): 2.3 min on 16 vCPUs (Intel Xeon).", "Together these used 94 vCPU-minutes."]}}